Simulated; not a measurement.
{"formula": "BaCdGe", "space_group": "P6_3/mmc", "property": "Seebeck coefficient against doping and temperature", "of": {"carriers": "electrons"}, "method": {"name": "Boltzmann equation at a constant relaxation time, on HSE06's bands with spin–orbit coupling, as our own script fitted them to its levels and r²SCAN's", "program": "The DFT code and BoltzTraP2 26.3.1", "known_error": "In our tests on five undoped semimetals at 300 K, it had the wrong sign in two, and missed the measured coefficients by 8 to 79 μV/K, while it gave another, Fe₂VAl, a false gap of about 1 eV. In later tests with the DFT code on ScAs and WSi₂, whose bands overlap by over 1 eV, it had the right signs, and missed their small coefficients by up to 7 μV/K. Our only test on a doped crystal whose bands overlap by over 0.1 eV in r²SCAN was Cu₃SbSe₄, which is really a semiconductor, and there it missed measured coefficients by up to 370 μV/K. Our checks add no k-points between the lines that a note describes, so a value can occasionally be off by several times what they show, above all where many bands cross near an edge, as in a supercell."}, "notes": ["Each mass is that of one parabolic band with as many electrons and the same conductivity or Seebeck coefficient. Those are of the electrons alone, and count the undoped crystal's own among them.", "The values without an axis are for grains of all orientations side by side.", "While one sign of carrier conducts, the coefficient depends on how the relaxation time changes with energy, and not on its length. The second set of values has scattering in proportion to the density of states, which in doped crystals missed measurements by more, nearly always falling short, and sometimes had the wrong sign. Among undoped semimetals it had the measured sign in CoSi, NbP, NbAs, TaAs and ScAs, but on r²SCAN's bands not in Fe₂VAl.", "Doping only moves the Fermi level in the static crystal's bands, which is crude at 10²¹ per cm³. Phonon drag and polarons are left out, and whether the crystal can be so doped or so heated isn't calculated."], "caution": "Some of these results are doubtful; see the notes after them.", "structure": {"cell": {"a": 4.696, "c": 9.612}, "sites": [["Ba", "2a", 0, 0, 0], ["Cd", "2c", "1/3", "2/3", 0.25], ["Ge", "2d", "1/3", "2/3", 0.75]], "relaxed_in": "r²SCAN", "starting_structure": "a measured one from the Crystallography Open Database"}, "values": {"net_doping_per_cm3": [1e+18, 1e+19, 1e+20, 1e+21], "seebeck_coefficient_microvolt_per_K": {"300 K": [-11, -15, -41, -44], "600 K": [0, -5, -44, -82], "900 K": [6, 2, -33, -108]}, "seebeck_coefficient_with_scattering_by_density_of_states_microvolt_per_K": {"300 K": [79, 77, 39, -3], "600 K": [77, 78, 79, -2], "900 K": [69, 70, 77, 24]}, "seebeck_coefficient_by_axis_microvolt_per_K": {"a": {"300 K": [-6, -10, -37, -46], "600 K": [7, 3, -37, -84], "900 K": [14, 11, -25, -109]}, "c": {"300 K": [-46, -50, -67, -39], "600 K": [-55, -60, -91, -71], "900 K": [-57, -61, -92, -100]}}, "conductivity_over_relaxation_time_1e18_per_ohm_m_s": {"300 K": [10, 10, 12, 43], "600 K": [14, 14, 14, 42], "900 K": [18, 18, 18, 41]}, "conductivity_over_relaxation_time_by_axis_1e18_per_ohm_m_s": {"a": {"300 K": [14, 14, 16, 52], "600 K": [18, 18, 19, 52], "900 K": [24, 24, 24, 52]}, "c": {"300 K": [3.7, 3.8, 5.3, 23], "600 K": [4.7, 4.8, 5.9, 21], "900 K": [6.1, 6.1, 6.9, 20]}}, "undoped_seebeck_coefficient_microvolt_per_K": {"300 K": -10, "600 K": 1, "900 K": 7}, "undoped_seebeck_coefficient_with_scattering_by_density_of_states_microvolt_per_K": {"300 K": 79, "600 K": 77, "900 K": 69}, "undoped_seebeck_coefficient_by_axis_microvolt_per_K": {"a": {"300 K": -6, "600 K": 8, "900 K": 15}, "c": {"300 K": -46, "600 K": -54, "900 K": -57}}, "undoped_conductivity_over_relaxation_time_1e18_per_ohm_m_s": {"300 K": 10, "600 K": 14, "900 K": 18}, "undoped_conductivity_over_relaxation_time_by_axis_1e18_per_ohm_m_s": {"a": {"300 K": 14, "600 K": 18, "900 K": 24}, "c": {"300 K": 3.6, "600 K": 4.7, "900 K": 6.1}}, "undoped_carriers_of_each_sign_per_cm3": {"300 K": 5.5e+19, "600 K": 7.8e+19, "900 K": 1.1e+20}, "fermi_level_above_the_conduction_band_bottom_eV": {"300 K": [0.03, 0.04, 0.08, 0.27], "600 K": [0.01, 0.01, 0.06, 0.26], "900 K": [-0.02, -0.02, 0.02, 0.23]}, "conductivity_mass_in_electron_masses": {"300 K": [0.48, 0.48, 0.5, 0.67], "600 K": [0.54, 0.54, 0.55, 0.69], "900 K": [0.61, 0.61, 0.62, 0.73]}, "seebeck_mass_in_electron_masses": {"300 K": [1.1, 1.1, 1.1, 1.6], "600 K": [1.1, 1.1, 1.2, 1.6], "900 K": [1.3, 1.3, 1.3, 1.6]}, "highest_power_factor_over_relaxation_time_1e10_W_per_m_K2_s": {"300 K": 8.4, "600 K": 28, "900 K": 47}, "doping_at_that_power_factor_per_cm3": {"300 K": 1e+21, "600 K": 1e+21, "900 K": 1e+21}, "seebeck_coefficient_at_that_power_factor_microvolt_per_K": {"300 K": -44, "600 K": -82, "900 K": -108}, "overlap_of_these_bands_eV": 0.3}, "ground_state": {"method": "r²SCAN", "program": "dft", "energy_above_hull_meV_per_atom": 0, "magnetic_order": "none"}, "notes_on_the_results": {"notes": ["The bands are r²SCAN's, corrected by a fit to HSE06's own levels at 52 k-points. Near the edges the fit misses a point that is left out of it by about 11 meV, on average.", "The bands have an overlap of 0.30 eV, against an overlap of 0.40 eV in r²SCAN with spin–orbit coupling. A narrow gap or an overlap can change much with the method, and these results with it.", "Within 0.3 eV of their bottom, the conduction bands have minima at M (3 valleys) and at M (3 valleys, 0.25 eV higher). Valleys with a barrier of under 15 meV between them count as one. Where two bands cross, the interpolation can make the crossing look like a valley.", "The sums count the calculated bands' states within 1.2 eV of the band edges, with BoltzTraP2's limit on the Fermi function's argument (fd._FD_XMAX) set to 60. For the second set, our script finds the mean squared velocity at each energy in bins of 0.005 meV, on up to eight randomly shifted k-meshes.", "BoltzTraP2 interpolated the bands from 599 k-points that symmetry leaves distinct, and misses further points near the edges by about 4 meV. The crystal's lattice planes lie up to 9.6 Å apart, so each k-point near a band edge was put on a line of 16 across the zone, at right angles to those planes. As a check, the sums were repeated with lines of half as many, and with a Fourier series that is smoother from one line to the next, and on a coarser mesh of the interpolated bands, each time with other random shifts. That changes the given tables of Seebeck coefficients and conductivities by 2% or less, with a coefficient's size taken as at least 86 μV/K and at most 500.", "If the real crystal has a gap, even HSE06 may leave it too narrow or closed, since the structure was relaxed without one, which can move the bonds that set it.", "The undoped crystal's own electrons and holes change the coefficient by 10 μV/K or more up to 10²⁰ per cm³ at 300 K, up to 10²⁰ at 600 K and up to 10²¹ at 900 K, and the second set's often at heavier doping and lower temperature too. Those values, of which some even have their sign reversed, hang on the overlap, and on giving electrons and holes the same relaxation time.", "The undoped values hang on the overlap, and the coefficient above all on the assumption that electrons and holes have the same relaxation time. At 300 K the two sets disagree even in its sign, so the bands alone don't settle it.", "The highest power factor is sought among the dopings of 10¹⁷ to 10²¹ per cm³ that give the coefficient the carriers' own sign, and leave the Fermi level within 0.5 eV of the overlap. At 300, 600 and 900 K it is still rising at one of those limits. At 300 and 600 K its coefficient is under 100 μV/K in size, so the carriers' own conduction of heat would leave a poor thermoelectric.", "The remaining notes are on the crystal's structure and ground state.", "Only estimates put some other structures of this formula higher, so one may still be lower. They rest partly on a stored DFT result in the DFT code's r²SCAN+rVV10, shifted by a fit to the scale of the DFT code's r²SCAN, and partly on a structure that a learned potential relaxed, and DFT didn't."]}, "run_times": {"this_property": ["r²SCAN+SOC single point with band energies, 8 runs (6 atoms, 405 k-points): from 9 s (bands at 7 k-points) to 22 s (bands at 117 k-points) on 16 vCPUs (AMD EPYC), summing to 2.2 min.", "Gaussian-process model of a hybrid's correction to the bands, 4 runs: 2 to 3 s each on 4 vCPUs (AMD EPYC), summing to 9 s.", "HSE06+SOC single point with band energies, 3 runs (6 atoms, 32 k-points, light settings): from 1.7 min to 1.9 min (both of those: bands at 13 k-points) on 16 vCPUs (AMD EPYC), summing to 5.3 min.", "r²SCAN+SOC single point with band energies, 2 runs (6 atoms, 405 k-points, bands at 134 k-points): 59 to 67 s each on 16 vCPUs (Intel Xeon).", "BoltzTraP2, band interpolation and Boltzmann transport, 4 runs (6 atoms, 8 bands): from 23 s (599 irreducible k-points) to 45 s (539 irreducible k-points) on 4 vCPUs (AMD EPYC), summing to 2.5 min.", "BoltzTraP2, band interpolation and search for valleys (6 atoms, 8 bands, 337 irreducible k-points): 19 s on 4 vCPUs (AMD EPYC).", "Together these used 2.8 vCPU-hours."]}}